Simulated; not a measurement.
{"formula": "Ga2TeSe4", "space_group": "I4/m", "property": "point defect", "of": {"defect": "P on Se's site"}, "method": {"name": "HSE06 supercell at one k-point, with the atoms held where r²SCAN+rVV10 left them after a search in PBEsol, and corrected for its size", "program": "VASP 6.6.1, with our DFT code for the band gap and the permittivities, and pydefect 0.10.1 for the correction", "known_error": "Only two deep acceptors' levels were checked, which were 0.06 and 0.13 eV deeper than measured; it binds localised holes less deeply than our study in r²SCAN, by up to 2 eV in the widest gaps."}, "notes": ["Charges from +1 to −1 were calculated, in a supercell of 56 atoms whose images lie 12.4 Å apart. There, at one mean-value k-point, away from Γ, VASP relaxed nine defect structures with PBEsol, and then, with r²SCAN+rVV10, the best at each charge that the defect held. A relaxation stops, often at its first step in the second functional, once it is predicted to gain under 4 meV more in the first or 8 meV in the second, and that gain is counted. One that runs out of steps may have up to 50 meV left. The size correction (after Kumagai and Oba) uses a static permittivity of 10 to 23 by axis.", "VASP then ran HSE06 on four of the defect's structures and on the perfect cell, with the atoms held. Those are the states that were stable in r²SCAN or might become so, and the hybrid hasn't tested any other charge. The valence-band top is the perfect cell's highest level, moved by r²SCAN's step from its k-point to the true top, and the gap of 2.2 eV is HSE06's by our DFT code. These values leave out spin–orbit coupling, which hardly changes the ground state's gap.", "Only the nearest neighbours are listed, so longer bonds may be left out.", "The remaining notes are on the crystal's structure and ground state.", "The gap in r²SCAN+rVV10 is typically 20 to 30% too narrow, by our tests."], "caution": "Some of these results are doubtful; see the notes after them.", "values": {"host_band_gap_eV": 2.2, "stable_charges": [1, 0, -1], "transition_levels": [{"charges": "+1/0", "above_valence_band_eV": 0.1, "below_conduction_band_eV": 2.1}, {"charges": "0/-1", "above_valence_band_eV": 0.39, "below_conduction_band_eV": 1.81}]}, "structure": {"cell": {"a": 7.509, "c": 6.402}, "sites": [["Ga", "4d", 0, 0.5, 0.25], ["Te", "2a", 0, 0, 0], ["Se", "8h", 0.1769, 0.3329, 0]], "relaxed_in": "r²SCAN+rVV10", "starting_structure": "a calculated one, made by putting other elements into a structure from the Materials Project or the Crystallography Open Database and relaxing it with the learned potential PET-OMat"}, "ground_state": {"method": "r²SCAN+rVV10", "program": "our DFT code", "energy_above_hull_meV_per_atom": 0, "magnetic_order": "none"}, "notes_on_the_results": {"notes": ["As the Fermi level rises through the gap, the defect's charge goes from +1 to 0, then −1. (+1/0) lies 0.10 eV above the valence-band top and 2.10 eV below the conduction-band bottom. (0/−1) lies 0.39 eV above the valence-band top and 1.81 eV below the conduction-band bottom.", "Counting from the valence-band top, the study from r²SCAN+rVV10's energies, in the same gap, has (+1/0) unsettled at 0.08 eV; (0/−1) at 0.40 eV. That study's energy at a charge of 0 isn't plain r²SCAN's, whose self-interaction tends to spread a carrier. The trapped hole's energy is taken from its orbital, as calculated in the same structure without that carrier.", "At a charge of −1, it has 2 Ga at 2.33 Å and 1 Te at 2.51 Å, where Se had 2 Ga at 2.43 Å and 1 Te at 2.83 Å. At a charge of 0, with one unpaired electron and 63% of the atoms' spin on one Te and one Se, it has 2 Ga at 2.37 Å and 1 Te at 2.51 Å, where Se had 2 Ga at 2.43 Å and 1 Te at 2.83 Å. At a charge of +1, it has 2 Ga at 2.39 Å and 1 Te at 2.50 Å, where Se had 2 Ga at 2.43 Å and 1 Te at 2.83 Å, and one Te atom has moved 0.7 Å off its site.", "With self-interaction taken out, the study in r²SCAN traps a hole 0.40 eV from the valence-band top, at a charge of 0. Methods can differ by half an eV or more on such a carrier, even on one structure.", "The level (+1/0) lies so near the valence-band top that the charge +1 may not be stable."]}, "run_times": {"this_property": ["Our DFT code, r²SCAN single point, 2 runs (7 atoms): 6 s (45 k-points) and 11 s (6×6×6 k-mesh) on 4 vCPUs (AMD EPYC).", "Our DFT code, r²SCAN single point with band energies, 3 runs (7 atoms, 45 k-points): from 6 s to 9 s (both of those: bands at 45 k-points) on 4 vCPUs (AMD EPYC), summing to 24 s.", "Our DFT code, HSE06 single point with band energies (7 atoms, 45 k-points, bands at 8 k-points): 3.1 min on 16 vCPUs (Intel Xeon).", "Our DFT code, r²SCAN single point with band energies (7 atoms, 108 k-points, bands at 4 k-points): 7 s on 4 vCPUs (Intel Xeon).", "Our DFT code, r²SCAN DFPT Γ-point phonons, permittivity and Born charges with their ground state (7 atoms, 96 k-points, further k-points of its own for the field's response): 39 s on 16 vCPUs (Intel Xeon).", "pydefect, finite-size charge corrections, 41 runs: 2 to 4 s each on 4 vCPUs, summing to 98 s.", "Its runs, timed or not, include those on the perfect crystal, and the semilocal search for the defect's structures."]}}